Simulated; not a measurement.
{"formula": "Pd2Pt5Cu", "space_group": "I4/mmm", "property": "plasma frequency and Fermi velocity", "method": {"name": "r²SCAN", "program": "The DFT code and BoltzTraP2 26.3.1", "known_error": "In our tests on 28 metals, its plasma frequencies missed the measured ones by 13% in the median and were mostly too high, most of all in the magnets Fe and FeSn, at 1.7 and 2.6 times the measured."}, "notes": ["BoltzTraP2 interpolated the bands from 2669 irreducible k-points. The sums over the Fermi surface are at 300 K, without spin–orbit coupling. The plasma frequency is Drude's, unscreened. All electrons are taken to have one mean free path λ, which isn't calculated. Correlations that make electrons heavier are left out."], "values": {"plasma_frequency_eV": 5.45, "rms_fermi_velocity_1e5_m_per_s": 4.07, "resistivity_times_mean_free_path_1e-16_ohm_m2": 7.84, "lowest_plasma_frequency_eV": 4.85, "highest_plasma_frequency_eV": 5.73, "resistivity_times_mean_free_path_along_best_axis_1e-16_ohm_m2": 7.11, "resistivity_times_mean_free_path_along_worst_axis_1e-16_ohm_m2": 9.87}, "structure": {"cell": {"a": 3.876, "c": 15.698}, "sites": [["Pd", "4e", 0, 0, 0.2471], ["Pt", "2a", 0, 0, 0], ["Pt", "8g", 0, 0.5, 0.1215], ["Cu", "2b", 0, 0, 0.5]], "relaxed_in": "r²SCAN", "starting_structure": "a calculated one from the Alexandria database"}, "ground_state": {"method": "r²SCAN", "program": "dft", "energy_above_hull_meV_per_atom": 0, "magnetic_order": "none"}, "notes_on_the_results": {"notes": ["The plasma frequency is 5.73 eV in the ab plane and 4.85 along c, with a root mean square of 5.45. On their own k-mesh, these sums have 1.01 states per eV and atom at the Fermi level.", "The resistivity times λ is 7.11 × 10⁻¹⁶ Ω m² in the ab plane and 9.87 along c, with a harmonic mean of 7.84."]}, "run_times": {"this_property": ["r²SCAN single point with band energies, 2 runs (8 atoms, 400 k-points): 15 s (bands at 65 k-points) and 18 s (bands at 161 k-points) on 4 vCPUs (AMD EPYC).", "r²SCAN single point with band energies, 10 runs (8 atoms, 400 k-points): from 9 s (bands at 890 k-points) to 16 s (bands at 889 k-points) on 16 vCPUs (AMD EPYC), summing to 2.2 min.", "BoltzTraP2, band interpolation and Boltzmann transport, 5 runs (8 atoms, 11 bands): from 6 s (65 irreducible k-points) to 56 s (2,669 irreducible k-points) on 4 vCPUs (Intel Xeon), summing to 99 s.", "Together these used 44 vCPU-minutes."]}}